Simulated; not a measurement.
{"formula": "Rb3Ba2USe6", "space_group": "C2/m", "property": "orbital make-up of the electronic states", "method": {"name": "r²SCAN+rVV10, with Löwdin's projections of the states", "program": "our DFT code", "known_error": "In our tests on 61 crystals, our DFT code and VASP agreed within 0.05 eV on a centre and 1 point on a share nine times in ten, but another choice of orbitals often changes a share by 10 to 60% of itself, and typically moves a centre by 0.1 eV, or by 0.3 for an early metal's d and 0.7 for a metal's p."}, "notes": ["Our DFT code projects the states on free atoms' orbitals, made orthogonal by Löwdin's method, and our own script averages over energy, so counts and shares are approximate.", "A shell's centre is the mean energy of the middle 80% of its filled states, over all its element's atoms, and its marks are the means around their 10% and 90% points. Its count includes its share of the bonds, so a formally empty shell has one too.", "Energies are from the valence-band top, and states are counted down to −12 eV, or −17 for Rb 4p, Ba 5p, U 6d and Se 4p. A shell may have gaps between its marks, so its centre is a mean and needn't be a level. Weight in a distant band can pull a mark far out, and the centre too.", "In reality the 5f states of U are much changed by spin–orbit coupling and by correlation, which are left out, so their figures are only a rough guide.", "The shares of the highest filled and the lowest empty state are means over any states that are degenerate with them. Those within 0.3 eV can differ, since a flatter band nearby can outweigh that state.", "The rest of the states lies in shells that aren't named, such as most elements' outer s, or in no orbital, as between the atoms. Most metals' empty p shells aren't projected on, so their neighbours' counts and shares take in part of that weight.", "The empty d shell of Ba is projected on for the shares, and not for the counts.", "The d shells of Ba and U are wide enough to take in part of the neighbours' states, so their weight in the filled states can be too high.", "These states are calculated without spin–orbit coupling, which would split Ba 5p, Rb 4p and Se 4p.", "The remaining notes are on the crystal's structure and ground state.", "A partly filled 5f shell has several states in r²SCAN, and a calculation can end in one that is up to 0.1 eV per atom above the lowest, with another gap and another ranking of the magnetic orders.", "The ground state's moments on uranium are the spins alone, without the orbital moments that spin–orbit coupling brings. The real moments on uranium, and their order, may be quite different, or they may vanish.", "r²SCAN puts the filled 5f levels of uranium too high and the empty ones too low, so the real gap may be much wider than r²SCAN's.", "With spin–orbit coupling a gap in r²SCAN+rVV10 is usually too narrow, so it needn't be nearer the real one than the gap without.", "r²SCAN+rVV10 can choose the wrong magnetic order, or give one to a crystal that really has none."], "caution": "The crystal's structure or ground state is in some doubt; see the notes after the results.", "values": {"filled_shells": {"Rb 4p": {"electrons_per_atom": 6.0, "centre_eV": -10.4, "lower_mark_eV": -10.9, "upper_mark_eV": -10.2}, "Ba 5p": {"electrons_per_atom": 6.0, "centre_eV": -12.05, "lower_mark_eV": -12.6, "upper_mark_eV": -10.9}, "U 6d": {"electrons_per_atom": 2.6, "centre_eV": null, "lower_mark_eV": null, "upper_mark_eV": -1.5}, "U 5f": {"electrons_per_atom": 2.8, "centre_eV": -0.52, "lower_mark_eV": -1.1, "upper_mark_eV": 0.0}, "Se 4p": {"electrons_per_atom": 5.0, "centre_eV": -1.17, "lower_mark_eV": -2.1, "upper_mark_eV": -0.4}}, "shares_within_0.3_eV_of_the_valence_band_top_percent": {"Se 4p": 60, "U 5f": 36, "Ba 5d": 1, "the rest": 2}, "shares_within_0.3_eV_of_the_conduction_band_bottom_percent": {"U 5f": 67, "Se 4p": 24, "Ba 5d": 3, "the rest": 5}, "shares_of_the_highest_filled_state_percent": {"U 5f": 99}, "shares_of_the_lowest_empty_state_percent": {"U 5f": 72, "Se 4p": 16, "Ba 5d": 5, "the rest": 7}}, "structure": {"cell": {"a": 7.919, "b": 13.671, "c": 8.23, "beta": 108.86}, "sites": [["Rb", "2a", 0, 0, 0], ["Rb", "4g", 0, 0.3263, 0], ["Ba", "4h", 0, 0.1658, 0.5], ["U", "2d", 0, 0.5, 0.5], ["Se", "4i", 0.2821, 0, 0.7067], ["Se", "8j", 0.2137, 0.3548, 0.7057]], "relaxed_in": "r²SCAN+rVV10", "starting_structure": "a calculated one from the Alexandria database"}, "ground_state": {"method": "r²SCAN+rVV10", "program": "our DFT code", "energy_above_hull_meV_per_atom": 0, "magnetic_order": "antiferromagnetic"}, "notes_on_the_results": {"notes": ["Part of U 6d lies far down, among the s bands, which pull its lower mark down to −11.5 eV, and can pull its centre too, which comes out at −3.21 eV, so neither is given as a value.", "The highest energy at which Rb 4p holds most of the states is −9.92 eV, and the next band begins 7.35 eV above that. The highest energy at which Ba 5p holds most of the states is −11.92 eV, with no empty range between that and the next filled states.", "The remaining notes are on the crystal's structure and ground state.", "The spins lie 7.9 Å or more apart and hardly couple, so they would be paramagnetic at all but the lowest temperatures.", "The ground state's band edges weren't searched for again with spin–orbit coupling, so its gap with that may be too wide."]}, "run_times": {"this_property": ["Our DFT code, r²SCAN+rVV10 single point with density of states, 2 runs (24 atoms, 48 k-points, 245-point k-mesh for the density of states, spin-polarised): 2.9 to 4.6 min each on 16 vCPUs (AMD EPYC).", "Of these, the runs added for the analysis of the shells (methods run: r²SCAN+rVV10) used 46 vCPU-minutes.", "Of these, the runs added for the analysis of the band edges (methods run: r²SCAN+rVV10) used 73 vCPU-minutes.", "A calculation may also rest on runs that weren't added for it."]}}